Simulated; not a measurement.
{"formula": "Cs2NaMn(CN)6", "space_group": "P2_1/c", "property": "relaxed structure and formation energy", "method": {"name": "r²SCAN", "program": "dft", "known_error": "On compounds other than oxides and halides in our tests, it missed measured formation enthalpies by 0.06 eV per atom and volumes by 1.6% on average. Its competing phases and elements may have used one too. Put on one zero, their energies agreed within 0.13 meV per atom in nine of ten, but about one magnetic run in fifty ended in another state."}, "notes": ["A learned potential took the relaxation's first steps, and DFT finished it. No distortion of lower symmetry was looked for, except any that an order of spins or orbitals brings, so the crystal may be unstable against one.", "The hull is built from a list of measured and predicted phases of these elements, in the same method. Most of those were relaxed by a learned potential and then loosely by DFT, which in a few left the potential's cell as it was.", "In our tests the cohesive energies of 22 transition metals missed by 0.4 eV per atom on average, and a compound carries its elements' errors in proportion.", "A label such as C1 counts that element's sites, in the structure's order.", "Our list of phases has no other structure of this formula, so none was compared.", "r²SCAN can choose the wrong magnetic order, or give one to a crystal that really has none."], "caution": "Some of these results are doubtful; see the notes after them.", "values": {"formation_energy_eV_per_atom": -0.209, "energy_above_hull_meV_per_atom": 138, "cohesive_energy_eV_per_atom": 5.21, "band_gap_eV": 0.71, "gap_is_direct": true, "least_direct_gap_eV": 0.71, "density_g_per_cm3": 2.59, "volume_Å3_per_atom": 20.02, "magnetic_order": "ferromagnetic", "kind_of_order_is_decided_in_this_method": false, "net_moment_μB_per_formula_unit": 2.0, "dimensions_of_bonding": 3, "is_polar": false, "nearest_neighbours_Å": {"C–N": 1.16, "Mn–C": 1.96, "Na–N": 2.45, "Cs–N": 3.27}, "neighbours": {"Cs": "8 N at 3.27 to 3.74 Å and 8 C at 3.50 to 3.80 Å [1 more C at 4.10 Å]", "Na": "6 N (2 at 2.45, 2 at 2.49 and 2 at 2.50 Å) [NaN₆ octahedron]", "Mn": "6 C (2 at 1.96 and 4 at 1.97 Å) [MnC₆ octahedron]", "C1 and C3": "1 N at 1.16 Å, 1 Mn at 1.96 to 1.97 Å (N–C–Mn 179°) and 1 Cs at 3.50 to 3.58 Å", "C2": "1 N at 1.16 Å, 1 Mn at 1.97 Å (N–C–Mn 179°) and 3 Cs (1 at 3.69, 1 at 3.73 and 1 at 3.80 Å)", "N1": "1 C at 1.16 Å, 1 Na at 2.49 Å and 3 Cs (1 at 3.44, 1 at 3.66 and 1 at 3.72 Å)", "N2": "1 C at 1.16 Å, 1 Na at 2.50 Å and 3 Cs (1 at 3.27, 1 at 3.67 and 1 at 3.74 Å)", "N3": "1 C at 1.16 Å, 1 Na at 2.45 Å and 2 Cs at 3.35 and 3.39 Å"}, "lowest_mixture_of_other_formulas": [{"formula": "MnCN2", "space_group": "P6_3/mmc", "share_of_atoms": 0.25, "formation_energy_eV_per_atom": -0.31, "structure_is_from": "our own calculations"}, {"formula": "Cs2CN2", "space_group": "C2/m", "share_of_atoms": 0.234, "formation_energy_eV_per_atom": -0.566, "structure_is_from": "the Materials Project"}, {"formula": "CsC2N3", "space_group": "P1", "share_of_atoms": 0.188, "formation_energy_eV_per_atom": -0.25, "structure_is_from": "our own calculations"}, {"formula": "C", "share_of_atoms": 0.172}, {"formula": "Na2CN2", "space_group": "C2/m", "share_of_atoms": 0.156, "formation_energy_eV_per_atom": -0.58, "structure_is_from": "the Materials Project"}], "energy_above_that_mixture_meV_per_atom": 138}, "structure": {"cell": {"a": 7.459, "b": 7.89, "c": 13.202, "beta": 124.44}, "sites": [["Cs", "4e", 0.2357, 0.0612, 0.7513], ["Na", "2a", 0, 0, 0], ["Mn", "2d", 0.5, 0, 0.5], ["C", "4e", 0.263, 0.1432, 0.4769], ["C", "4e", 0.3326, 0.7086, 0.9735], ["C", "4e", 0.372, 0.0112, 0.3234], ["N", "4e", 0.1231, 0.2288, 0.4623], ["N", "4e", 0.2337, 0.6681, 0.457], ["N", "4e", 0.2959, 0.0204, 0.2184]], "relaxed_in": "r²SCAN", "before_relaxation": {"source": "a calculated one from the Materials Project", "space_group": "P2_1/c", "cell": {"a": 7.639, "b": 7.915, "c": 13.404, "beta": 124.54}, "sites": [["Cs", "4e", 0.2387, 0.0501, 0.7503], ["Na", "2a", 0, 0, 0], ["Mn", "2d", 0.5, 0, 0.5], ["C", "4e", 0.2688, 0.1426, 0.4767], ["C", "4e", 0.3325, 0.7049, 0.9733], ["C", "4e", 0.3714, 0.0103, 0.3252], ["N", "4e", 0.1302, 0.2278, 0.4628], ["N", "4e", 0.2315, 0.673, 0.4571], ["N", "4e", 0.2954, 0.0186, 0.2205]]}}, "notes_on_the_results": {"notes": ["The formation energy is relative to bcc Cs, bcc Na, antiferromagnetic δ-Mn (lower in r²SCAN than its usual form), graphite and N₂ molecules.", "The MnCN₂ in the mixture lies 6 meV per atom below a measured form, which is in space group R-3m (COD 1100721).", "The relaxed crystal is itself among the listed phases, one from the Materials Project, and the Materials Project or the COD lists a sample in its space group.", "The magnetic order is undecided, since the lowest states are too close to rank with confidence. The spins lie 7.5 Å or more apart and hardly couple, so they would be paramagnetic at all but the lowest temperatures.", "The gap depends on the order: in r²SCAN and on the same k-points, another state, with opposed spins and no net moment, has a gap that is 0.06 eV wider.", "The band gap is direct, at Γ. Both edges of the gap belong to the minority spin.", "Without a U, the gap in r²SCAN of a compound with moments on an open d shell can be several times too narrow."]}, "run_times": {"relaxation_and_ground_state": ["The learned potential PET-OMat, first guess at the structure, which DFT may not use (32 atoms): 12 s on 4 vCPUs (AMD EPYC).", "r²SCAN single point, 13 runs: from 7 s (32 atoms, 36 k-points, light settings) to 88 s (64 atoms, 32 k-points, spin-polarised) on 16 vCPUs (AMD EPYC), summing to 7.5 min.", "r²SCAN relaxation (32 atoms, 36 k-points, spin-polarised, 6 steps): 47 s on 16 vCPUs (AMD EPYC).", "r²SCAN single point with band energies, 2 runs (32 atoms, 64 k-points, spin-polarised): 59 s (bands at 5 k-points) and 78 s (bands at 96 k-points) on 16 vCPUs (AMD EPYC).", "Together these used 2.8 vCPU-hours."]}}